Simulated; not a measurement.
{"formula": "Li2Si2O5", "space_group": "Pbcn", "property": "orbital make-up of the electronic states", "method": {"name": "r²SCAN, with Löwdin's projections of the states", "program": "our DFT code", "known_error": "In our tests on 61 crystals, our DFT code and VASP agreed within 0.05 eV on a centre and 1 point on a share nine times in ten, but another choice of orbitals often changes a share by 10 to 60% of itself, and typically moves a centre by 0.1 eV, or by 0.3 for an early metal's d and 0.7 for a metal's p."}, "notes": ["Our DFT code projects the states on free atoms' orbitals, made orthogonal by Löwdin's method, and our own script averages over energy, so counts and shares are approximate.", "A shell's centre is the mean energy of the middle 80% of its filled states, over all its element's atoms, and its marks are the means around their 10% and 90% points. Its count includes its share of the bonds, so a formally empty shell has one too.", "What a shell has below the lowest energy that is counted, as in the 2s bands of N, O and F, is left out, so its count can be short.", "Energies are from the valence-band top, and states are counted down to −12 eV. A shell may have gaps between its marks, so its centre is a mean and needn't be a level. Weight in a distant band can pull a mark far out, and the centre too.", "The shares of the highest filled and the lowest empty state are means over any states that are degenerate with them. Those within 0.3 eV can differ, since a flatter band nearby can outweigh that state.", "The remaining notes are on the crystal's structure and ground state.", "The gap in r²SCAN is typically 20 to 30% too narrow, by our tests."], "caution": "Some of these results are doubtful; see the notes after them.", "structure": {"cell": {"a": 5.66, "b": 4.789, "c": 14.639}, "sites": [["Li", "8d", 0.0983, 0.192, 0.0509], ["Si", "8d", 0.0937, 0.3072, 0.8519], ["O", "4c", 0, 0.7568, 0.25], ["O", "8d", 0.0763, 0.2111, 0.5681], ["O", "8d", 0.1495, 0.3561, 0.3614]], "relaxed_in": "r²SCAN", "starting_structure": "a measured one from the Crystallography Open Database"}, "values": {"filled_shells": {"Si 3p": {"electrons_per_atom": 0.9, "centre_eV": -4.39, "lower_mark_eV": -7.0, "upper_mark_eV": -1.5}, "O 2p": {"electrons_per_atom": 5.2, "centre_eV": -2.41, "lower_mark_eV": -6.3, "upper_mark_eV": -0.3}}, "shares_within_0.3_eV_of_the_valence_band_top_percent": {"O 2p": 97, "Si 3p": 1, "the rest": 2}, "shares_within_0.3_eV_of_the_conduction_band_bottom_percent": {"Si 3p": 4, "O 2p": 3, "the rest": 93}, "shares_of_the_highest_filled_state_percent": {"O 2p": 97, "Si 3p": 1, "the rest": 2}, "shares_of_the_lowest_empty_state_percent": {"Si 3p": 4, "O 2p": 1, "the rest": 95}}, "ground_state": {"method": "r²SCAN", "program": "our DFT code", "energy_above_hull_meV_per_atom": 2, "magnetic_order": "none"}, "notes_on_the_results": {"notes": ["The rest of the states lies in shells that aren't named, such as most elements' outer s, or in no orbital, as between the atoms. At the conduction-band bottom it is so large that the named shells are a poor description. Most metals' empty p shells aren't projected on, so their neighbours' counts and shares take in part of that weight."]}, "run_times": {"this_property": ["Our DFT code, r²SCAN single point with density of states (36 atoms, 90 k-points, 480-point k-mesh for the density of states): 50 s on 16 vCPUs (AMD EPYC)."]}}